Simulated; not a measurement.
{"formula": "Ag8AlSn2", "space_group": "P-1", "property": "relaxed structure and formation energy", "method": {"name": "r²SCAN", "program": "dft", "known_error": "On alloys and other crystals with few anions or none in our tests, it missed measured formation enthalpies by 0.05 eV per atom and volumes by 1.5% on average. Its competing phases and elements may have used any of our builds. Put on one zero, their energies agreed within 0.13 meV per atom in nine of ten, but about one magnetic run in fifty ended in another state."}, "notes": ["A learned potential took the relaxation's first steps, and DFT finished it. No distortion of lower symmetry was looked for, except any that an order of spins or orbitals brings, so the crystal may be unstable against one.", "The values with spin–orbit coupling rest on a further run, with no atom moved. All the others leave it out.", "The hull is built from a list of measured and predicted phases of these elements, in the same method. Most of those were relaxed by a learned potential and then loosely by DFT, which in a few left the potential's cell as it was.", "In our tests the cohesive energies of 22 transition metals missed by 0.4 eV per atom on average, and a compound carries its elements' errors in proportion.", "The states at the Fermi level are averaged over about 0.1 eV.", "A label such as Ag1 counts that element's sites, in the structure's order.", "The formation energy is relative to fcc Ag, fcc Al and grey Sn.", "Our list of phases has no other structure of this formula, so none was compared.", "r²SCAN puts grey tin, the reference for Sn, about 0.1 eV per atom too far below white tin, the metal (against the real difference in Mehl et al., arXiv:2010.07168). So a metal's formation energy can be about 0.1 eV too high for each Sn atom, as our fit to measured intermetallics also finds, with a wide scatter. That changes its energy above the hull only where elemental Sn is a competing phase."], "structure": {"cell": {"a": 5.102, "b": 5.13, "c": 7.854, "alpha": 90.16, "beta": 97.53, "gamma": 99.19}, "sites": [["Ag", "2i", 0.086, 0.1751, 0.3517], ["Ag", "2i", 0.2634, 0.5464, 0.0891], ["Ag", "2i", 0.3666, 0.7327, 0.4582], ["Ag", "2i", 0.4727, 0.9103, 0.8259], ["Al", "1a", 0, 0, 0], ["Sn", "2i", 0.192, 0.3627, 0.7232]], "relaxed_in": "r²SCAN", "before_relaxation": {"source": "a calculated one from the Alexandria database", "space_group": "P-1", "cell": {"a": 5.157, "b": 5.21, "c": 7.892, "alpha": 91.39, "beta": 97.09, "gamma": 98.34}, "sites": [["Ag", "2i", 0.0858, 0.1742, 0.3493], ["Ag", "2i", 0.266, 0.5494, 0.0879], ["Ag", "2i", 0.3653, 0.7325, 0.4587], ["Ag", "2i", 0.4714, 0.9116, 0.8253], ["Al", "1a", 0, 0, 0], ["Sn", "2i", 0.1906, 0.3643, 0.7206]]}}, "values": {"formation_energy_eV_per_atom": 0.04, "energy_above_hull_meV_per_atom": 68, "cohesive_energy_eV_per_atom": 2.97, "band_gap_eV": 0.0, "states_at_fermi_level_per_eV_per_atom": 0.26, "unenhanced_sommerfeld_coefficient_mJ_per_K2_per_mol_of_atoms": 0.62, "density_g_per_cm3": 9.31, "volume_Å3_per_atom": 18.29, "magnetic_order": "none", "formation_energy_with_spin_orbit_eV_per_atom": 0.041, "band_gap_with_spin_orbit_eV": 0.0, "states_at_fermi_level_with_spin_orbit_per_eV_per_atom": 0.26, "dimensions_of_bonding": 3, "is_polar": false, "nearest_neighbours_Å": {"Ag–Al": 2.82, "Ag–Ag": 2.83, "Ag–Sn": 2.91}, "neighbours": {"Ag1": "1 Al at 2.86 Å, 8 Ag at 2.89 to 3.08 Å and 3 Sn (1 at 2.91, 1 at 2.97 and 1 at 3.02 Å) [cuboctahedron]", "Ag2": "7 Ag at 2.83 to 3.04 Å, 2 Al at 2.91 and 2.95 Å and 3 Sn (1 at 2.94, 1 at 2.98 and 1 at 3.01 Å) [cuboctahedron]", "Ag3": "9 Ag at 2.89 to 3.05 Å and 3 Sn (1 at 2.92, 1 at 2.95 and 1 at 2.98 Å) [cuboctahedron]", "Ag4": "2 Al at 2.82 and 3.02 Å, 8 Ag at 2.85 to 3.00 Å and 2 Sn at 2.98 and 3.00 Å [cuboctahedron]", "Al": "10 Ag at 2.82 to 3.02 Å and 2 Sn at 3.02 Å [cuboctahedron]", "Sn": "11 Ag at 2.91 to 3.02 Å and 1 Al at 3.02 Å [cuboctahedron]"}, "lowest_mixture_of_other_formulas": [{"formula": "Ag4Al", "space_group": "P2_13", "share_of_atoms": 0.455, "formation_energy_eV_per_atom": -0.062, "structure_is_by_analogy": true}, {"formula": "Ag", "share_of_atoms": 0.364}, {"formula": "Sn", "share_of_atoms": 0.182}], "energy_above_that_mixture_meV_per_atom": 68}, "notes_on_the_results": {"notes": ["No lower state came from starting with parallel spins."]}, "run_times": {"relaxation_and_ground_state": ["The learned potential PET-MAD, first guess at the structure, which DFT may not use (11 atoms): 20 s on 4 vCPUs (AMD EPYC).", "r²SCAN single point (11 atoms, 60 k-points, spin-polarised): 24 s on 4 vCPUs (AMD EPYC).", "r²SCAN single point, 4 runs (11 atoms): from 7 s (168 k-points, light settings) to 23 s (480 k-points) on 16 vCPUs (AMD EPYC), summing to 55 s.", "r²SCAN relaxation, 2 runs (11 atoms, 5 steps): 15 s (216 k-points) and 43 s (480 k-points) on 16 vCPUs (AMD EPYC).", "r²SCAN single point with band energies (11 atoms, 240 k-points, bands at 574 k-points): 36 s on 16 vCPUs (AMD EPYC).", "r²SCAN single point with density of states (11 atoms, 96 k-points, 768-point k-mesh for the density of states): 16 s on 16 vCPUs (AMD EPYC).", "r²SCAN+SOC single point with density of states (11 atoms, 96 k-points, 768-point k-mesh for the density of states): 81 s on 16 vCPUs (AMD EPYC).", "Together these used 69 vCPU-minutes."]}}